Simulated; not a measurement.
{"formula": "HgCl", "space_group": "I4/mmm", "property": "relaxed structure and formation energy", "method": {"name": "r²SCAN+rVV10", "program": "dft", "known_error": "On crystals of molecules or chains in our tests, it missed measured formation enthalpies by 0.07 eV per atom and volumes by 3% on average. Its competing phases and elements may have used any of our builds. Put on one zero, their energies agreed within 0.13 meV per atom in nine of ten, but about one magnetic run in fifty ended in another state."}, "notes": ["A learned potential took the relaxation's first steps, and DFT finished it. No distortion of lower symmetry was looked for, except any that an order of spins or orbitals brings, so the crystal may be unstable against one.", "The values with spin–orbit coupling rest on a further run, with no atom moved. All the others leave it out.", "The hull is built from a list of measured and predicted phases of these elements, in the same method. Most of those were relaxed by a learned potential and then loosely by DFT, which in a few left the potential's cell as it was.", "The cohesive energy is relative to free atoms, and not to free molecules.", "The formation energy is relative to solid Hg and Cl₂ molecules.", "Our list of phases has no other structure of this formula, so none was compared.", "In a crystal of molecules, the gap in r²SCAN+rVV10 was typically 35 to 45% narrower than by G₀W₀ in our tests."], "structure": {"cell": {"a": 4.411, "c": 11.015}, "sites": [["Hg", "4e", 0, 0, 0.1161], ["Cl", "4e", 0, 0, 0.3389]], "relaxed_in": "r²SCAN+rVV10", "before_relaxation": {"source": "a measured one from the Crystallography Open Database", "space_group": "I4/mmm", "cell": {"a": 4.479, "c": 10.905}, "sites": [["Hg", "4e", 0, 0, 0.119], ["Cl", "4e", 0, 0, 0.3356]]}}, "values": {"formation_energy_eV_per_atom": -0.738, "energy_above_hull_meV_per_atom": 0, "cohesive_energy_eV_per_atom": 1.77, "band_gap_eV": 2.67, "gap_is_direct": false, "least_direct_gap_eV": 3.36, "density_g_per_cm3": 7.32, "volume_Å3_per_atom": 26.79, "magnetic_order": "none", "formation_energy_with_spin_orbit_eV_per_atom": -0.729, "band_gap_with_spin_orbit_eV": 2.67, "least_direct_gap_with_spin_orbit_eV": 3.4, "dimensions_of_bonding": 0, "is_polar": false, "nearest_neighbours_Å": {"Hg–Cl": 2.45}, "neighbours": {"Hg": "5 Cl (1 at 2.45 and 4 at 3.16 Å) and 1 Hg at 2.56 Å", "Cl": "5 Hg (1 at 2.45 and 4 at 3.16 Å)"}, "lowest_mixture_of_other_formulas": [{"formula": "Hg3Cl5", "space_group": "P-1", "share_of_atoms": 0.571, "formation_energy_eV_per_atom": -0.797, "structure_is_from": "Alexandria"}, {"formula": "Hg2Cl", "space_group": "C2/m", "share_of_atoms": 0.429, "formation_energy_eV_per_atom": -0.46, "structure_is_from": "Alexandria"}], "energy_above_that_mixture_meV_per_atom": -86}, "measured": ["Measured at an unlisted temperature: a = 4.479 Å and c = 10.905 Å (Calos et al., Zeitschrift für Kristallographie 187, 305, 1989; COD 9008395). The relaxed volume is 2.0% smaller. In the measured cell, the relaxed fractional coordinates put every atom within 0.04 Å of its measured place. One Hg atom's nearest Cl in the measured crystal lies at 2.36 Å, and in the relaxed one those two lie 2.45 Å apart. Either the calculation or the measurement may be at fault, since published coordinates are often much less sure than the cell.", "The measured enthalpy of formation is −0.688 eV per atom, at 298.15 K, taken here to be of the form with space group I4/mmm (quoted by Kirby et al., Journal of Physical and Chemical Reference Data, 1986). Measured enthalpies take mercury as liquid, and the calculation as solid.", "The measured standard entropy is 47.9 J/(K·mol of atoms), at 298 K (quoted by the CRC Handbook of Chemistry and Physics, 2000).", "The measured linear thermal expansion is −4.4 × 10⁻⁶/K, along c, from 300 to 450 K, by x-ray diffraction (quoted by Sahoo et al., Materials Today Communications, 2022).", "The measured linear thermal expansion is 68.6 × 10⁻⁶/K, in the basal plane, from 300 to 450 K, by x-ray diffraction (quoted by Sahoo et al., Materials Today Communications, 2022).", "The measured highest zone-centre phonon that isn't an LO mode is 275 cm⁻¹ (quoted by Sahoo et al., Materials Today Communications, 2022).", "The measured refractive index is 2.45, for light of 10.6 μm polarised along c, on a single crystal (quoted by Zhao et al., Materials, 2024).", "The measured refractive index is 1.9, for light of 10.6 μm polarised in the basal plane, on a single crystal (quoted by Zhao et al., Materials, 2024).", "The measured elastic constants are C₁₁ = 18.9 GPa, C₁₂ = 17.2 GPa, C₁₃ = 15.6 GPa, C₃₃ = 80.4 GPa, C₄₄ = 8.5 GPa and C₆₆ = 12.3 GPa, on a single crystal (quoted by Sun et al., Materials, 2024).", "A measured enthalpy of formation is usually for about 298 K, and from the elements in their standard states. It includes zero-point motion and the heat that the compound and its elements take up from 0 K, which a calculated formation energy leaves out.", "Measured: band gap 3.5 eV.", "Measured: cohesive energy 631.21 kJ/mol for Hg2Cl2 (enthalpy of atomisation at 298 K).", "Measured: cohesive energy 631.21 kJ/mol for Hg2Cl2, or 1.6355 eV per atom (enthalpy of atomisation at 298 K).", "Measured: cohesive energy 631.21 kJ/mol for Hg2Cl2 (enthalpy of atomisation at 298.15 K).", "Measured: density 7.15 g/cm³ (tetragonal, 293 K).", "Measured: density 7.15 g/cm³ (298 K).", "Measured: density 7.19 g/cm³ (tetragonal, 298 K, X-ray density).", "Measured: formation enthalpy -264.9 kJ/mol for Hg2Cl2 (calomel, tetragonal, 298 K).", "Measured: formation enthalpy -265.22 kJ/mol for Hg2Cl2 (298 K).", "Measured: volume 27.35 Å³/atom (diffraction)."], "notes_on_the_results": {"notes": ["Through its 5 Cl, Hg shares edges with 8 Hg, and corners with 4 Hg (Hg–Cl–Hg 162°).", "The strongest bonds, judged by their lengths, form separate Hg₂Cl₂ groups, and the shortest contact between those is Hg–Cl at 3.16 Å.", "The relaxed crystal is itself among the listed phases, one from the Materials Project, and the Materials Project or the COD lists a sample in its space group.", "No moments survive from a start with parallel spins.", "The band gap is indirect, from the zone-boundary point k = (0.5, 0, 0.5) to a point near k = (0.02, 0.02, 0.64). The least direct gap lies at a point near k = (0, 0, 0.85). Here k is in the reciprocal axes of the conventional cell."]}, "run_times": {"relaxation_and_ground_state": ["r²SCAN+rVV10 single point, 2 runs (4 atoms, 75 k-points): 5 s (spin-polarised) and 7 s on 4 vCPUs (Intel Xeon).", "r²SCAN+rVV10 relaxation, 2 runs (4 atoms): 9 s (400 k-points, 2 steps) and 12 s (75 k-points, 7 steps) on 4 vCPUs (Intel Xeon).", "r²SCAN+rVV10 single point with band energies, 3 runs (4 atoms, 75 k-points): from 4 s (bands at 10 k-points) to 12 s (bands at 62 k-points) on 4 vCPUs (Intel Xeon), summing to 23 s.", "r²SCAN+rVV10+SOC single point with band energies (4 atoms, 75 k-points, bands at 11 k-points): 15 s on 4 vCPUs (Intel Xeon).", "Together these used 4.7 vCPU-minutes."]}}